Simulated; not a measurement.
{"formula": "V5Si3", "space_group": "I4/mcm", "property": "relaxed structure and ground state", "method": {"name": "B3LYP", "program": "dft", "in_general": "The crystal is relaxed with density functional theory in a plane-wave PAW code, using B3LYP, a hybrid functional that was fitted to molecules, with a fifth of exact exchange, with spin. DFT starts from a learned potential's guess (PET-MAD or PET-OMat) where that lies near the starting structure, and from the starting structure too where the guess goes far. A few collinear magnetic orders are tried wherever a moment survives, and the relaxation keeps the starting symmetry unless such an order lowers it. All this is at 0 K, for perfectly ordered crystals, without zero-point energy, spin–orbit coupling, a Hubbard U or long-range dispersion forces. Here r²SCAN relaxes each crystal first and searches its magnetic orders. B3LYP then relaxes it again on a coarser k-mesh, and its energy is corrected to the usual mesh by the change that r²SCAN shows between the two. In HSE06, where we tested it, that leaves an error of about 2 meV per atom in an insulator, and up to 20 in a metal. Where both functionals give a crystal no moments and a gap of over 0.15 eV, and r²SCAN shows that the coarser mesh displaces its structure, that is corrected in the same way."}, "notes": ["B3LYP began from r²SCAN's result, and ran on a coarser k-mesh. Its energy is corrected to the usual mesh by the change that r²SCAN shows between the two, which in a metal leaves it uncertain by 5 to 20 meV per atom."], "structure": {"cell": {"a": 9.388, "c": 4.724}, "sites": [["V", "4b", 0, 0.5, 0.25], ["V", "16k", 0.0739, 0.2259, 0], ["Si", "4a", 0, 0, 0.25], ["Si", "8h", 0.1658, 0.6658, 0]], "relaxed_in": "B3LYP", "starting_structure": "a measured one from the Crystallography Open Database", "before_relaxation": {"space_group": "I4/mcm", "cell": {"a": 9.429, "c": 4.756}, "sites": [["V", "4b", 0, 0.5, 0.25], ["V", "16k", 0.074, 0.223, 0], ["Si", "4a", 0, 0, 0.25], ["Si", "8h", 0.17, 0.67, 0]]}}, "values": {"volume_Å3_per_atom": 13.01, "density_g_per_cm3": 5.41, "band_gap_eV": 0.0, "magnetic_order": "none"}, "measured": ["Measured at an unlisted temperature: a = 9.429 Å and c = 4.756 Å (Acta Chemica Scandinavica 9, 1107, 1955; COD 1539602). The relaxed volume is 1.5% smaller. In the measured cell, the relaxed fractional coordinates put every atom within 0.06 Å of its measured place."], "notes_on_the_results": {"notes": ["Relaxed V₅Si₃: space group I4/mcm, 16 atoms in the primitive cell, 13.01 Å³ per atom, 5.41 g/cm³", "Neighbours: V1 has 10 V (2 at 2.36 and 8 at 2.92 Å) and 4 Si at 2.50 Å. V2 has 6 Si at 2.47 to 2.71 Å and 9 V at 2.66 to 3.16 Å. Si1 has 2 Si at 2.36 Å and 8 V at 2.52 Å. Si2 has 10 V at 2.47 to 2.71 Å.", "Formation energy: −0.495 eV per atom, from bcc V (space group Im-3m) and Si (space group Fd-3m).", "Magnetism: no moments. No lower state with moments came from a search in r²SCAN, or from a start with high spins in B3LYP.", "r²SCAN had relaxed the crystal to 12.83 Å³ per atom.", "Band gap (B3LYP): none, so it is a metal."]}, "run_times": {"this_calculation": ["r²SCAN single point, 17 runs: from 5 s (16 atoms, 81 k-points) to 70 s (16 atoms, 160 k-points, spin-polarised, light settings) on 4 vCPUs, summing to 7.9 min.", "r²SCAN single point (16 atoms, 648 k-points): 6 s on 16 vCPUs (AMD EPYC).", "r²SCAN relaxation (16 atoms, 180 k-points, 6 steps): 16 s on 4 vCPUs (AMD EPYC 9R45).", "B3LYP single point, 3 runs (16 atoms, 81 k-points): from 68 s to 22 min (spin-polarised) on 16 vCPUs, summing to 26 min.", "B3LYP relaxation (16 atoms, 81 k-points, 4 steps): 2.3 min on 16 vCPUs (AMD EPYC).", "Together these used 8.1 vCPU-hours."]}}